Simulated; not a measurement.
{"formula": "ZnO", "space_group": "P6_3mc", "property": "the electronic and static permittivities, Born charges and optical vibrations at Γ", "method": {"name": "the dielectric response, starting from the crystal as relaxed in r²SCAN", "program": "our DFT code", "run_in": "r²SCAN", "as_run": ["Our DFT code calculated the response to a field and the vibrations at Γ by perturbation theory in r²SCAN, for the relaxed crystal. The k-mesh may be coarse for the vibrations. It wasn't refined further, since a small error in their forces would change the static permittivity by under 4%."], "by_quantity": ["birefringence: r²SCAN, of the electrons alone, at long wavelengths; in size", "refractive index: r²SCAN, of the electrons alone, at long wavelengths"], "in_general": "Perturbation theory gives the electronic permittivity and, except in most magnets, the Born charges. Where it can't take the ground state's functional, another stands in. Harmonic vibrations give the ions' part. Against measurements, r²SCAN's electronic permittivity was typically 5% off (HSE06's 2%), at worst 31% high or 66% low, and the top frequency 3%. Across 120 crystals, r²SCAN's static permittivity was typically 4% off below 20, and 21% above. Our DFT code gives the electrons' response and force constants. A repeat uses VASP. Our own scripts take slopes where runs give only forces or Berry phases, impose symmetry and sum rules, find the modes, and apply Gonze and Lee's formulas.", "caveats": ["In our tests r²SCAN's ε∞ was 7% above measurement in GaAs, but 29% in Cu₂O, whose band edge has d states."]}, "notes": ["Our DFT code calculated the response to a field and the vibrations at Γ by perturbation theory in r²SCAN, for the relaxed crystal. The k-mesh may be coarse for the vibrations. It wasn't refined further, since a small error in their forces would change the static permittivity by under 4%."], "caution": "Some of these results are doubtful; see the notes after them.", "structure": {"cell": {"a": 3.236, "c": 5.21}, "sites": [["Zn", "2b", "1/3", "2/3", 0], ["O", "2b", "1/3", "2/3", 0.3798]], "relaxed_in": "r²SCAN", "starting_structure": "a measured one from the Crystallography Open Database"}, "values": {"electronic_permittivity": 4.37, "static_permittivity": 9.1, "refractive_index": 2.091, "birefringence": 0.014, "lowest_optical_vibration_at_Γ_in_cm⁻¹": 92, "highest_vibration_at_Γ_without_the_longitudinal_shift_in_cm⁻¹": 543, "highest_vibration_at_Γ_with_the_longitudinal_shift_in_cm⁻¹": 567}, "notes_on_the_results": {"notes": ["Electronic permittivity ε∞, with the ions held: 4.35 in the plane of a and b and 4.41 along c, with a mean of 4.37. Well below the gap and above the vibrations, the mean gives a refractive index of 2.091, and the birefringence is 0.014, with the higher index for a field along c. In r²SCAN, whose gaps are usually too narrow, the least direct gap is only 1.24 eV, so the index and the figures that follow from it may be too large. In our tests r²SCAN's ε∞ was 7% above measurement in GaAs, but 29% in Cu₂O, whose band edge has d states.", "Born charges in e, as means over directions: Zn +2.11, O −2.11. For a shift and a field along c they are +2.14 and −2.14.", "Static permittivity, with the ions free and the cell held: 8.82 in the plane of a and b and 9.69 along c, with a mean of 9.11. Of the 4.74 that the ions add to the mean, 2.98 comes from the vibration at 398 cm⁻¹ (kinetic energy 80% O and 20% Zn) and 1.76 from that at 375 cm⁻¹ (80% O and 20% Zn). The polar vibrations' mean frequency, weighted by what each adds and taken over inverse squares, is 389 cm⁻¹.", "Optical vibrations at Γ, without the longitudinal shift, in cm⁻¹: 92 (×2), 259, 375*, 398* (×2), 430 (×2), 543. Those marked * are infrared-active. The lowest one's kinetic energy is 86% Zn and 14% O, and the highest one's 99% O. With the field that a long polar wave brings, the highest frequency in any direction is 567 cm⁻¹, and that vibration's kinetic energy is 80% O and 20% Zn."], "on_the_method": {"caveats": ["In r²SCAN, whose gaps are usually too narrow, the least direct gap is only 1.24 eV, so the index and the figures that follow from it may be too large."]}}, "run_times": {"this_calculation": ["Our DFT code, r²SCAN DFPT Γ-point phonons, permittivity and Born charges with their ground state (4 atoms, 600 k-points, 1,568-point k-mesh for the field's response in a reduced basis, 3,240-point k-mesh for the sum of the electric susceptibility): 2.0 min on 4 vCPUs (Intel Xeon)."]}}